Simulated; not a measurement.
{"formula": "LiNd3SiS7", "space_group": "P6_3", "property": "band gap", "method": {"name": "HSE06, without phonons or spin–orbit coupling", "program": "our DFT code", "known_error": "In our tests on six semiconductors with 4f electrons in the core, HSE06's gap was narrower than the measured one, mostly an edge of absorption, by 0.35 eV on average and by up to 0.6."}, "notes": ["Real 4f levels can lie within the gap, and absorb light below it.", "The remaining notes are on the crystal's structure and ground state.", "Nd is calculated as trivalent, with its 4f electrons held in the core, so their moment and levels are left out. Its PAW file is pslibrary's, regenerated with an added f projector that was set by agreement with VASP."], "values": {"band_gap_eV": 2.75, "gap_type": "indirect", "valence_top_at": "Γ", "conduction_bottom_at": "K", "least_direct_gap_eV": 2.85, "least_direct_gap_at": "K"}, "structure": {"cell": {"a": 10.203, "c": 5.733}, "sites": [["Li", "2a", 0, 0, 0], ["Nd", "6c", 0.1244, 0.3577, 0.2597], ["Si", "2b", "1/3", "2/3", 0.8461], ["S", "2b", "1/3", "2/3", 0.4807], ["S", "6c", 0.0846, 0.2447, 0.742], ["S", "6c", 0.1133, 0.5897, 0.9885]], "relaxed_in": "r²SCAN", "starting_structure": "a guess, made by putting other elements into another crystal's structure, and relaxing or resizing it with learned potentials"}, "ground_state": {"method": "r²SCAN", "program": "our DFT code", "energy_above_hull_meV_per_atom": 0, "band_gap_eV": 2.22, "magnetic_order_without_4f_moments": "none"}, "run_times": {"this_property": ["Our DFT code, HSE06 single point with band energies (24 atoms, 36 k-points, bands at 2 k-points): 5.0 min on 16 vCPUs (Intel Xeon)."]}}